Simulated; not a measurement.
{"formula": "LaCuAsP", "space_group": "Imm2", "property": "Bader charges", "method": {"name": "r²SCAN, with Bader's analysis of the density", "program": "our DFT code", "known_error": "In our tests on over 100 crystals, our DFT code's and VASP's mean charges of an element differed by 0.01 e in the median, and by about 0.3 e at most, in perchlorates, where our DFT code's match a calculation with all the electrons."}, "notes": ["A Bader charge is not an oxidation state: in a salt it's usually smaller, and in an alloy it also counts how the atoms share the space.", "Our own script averages the atoms' charges, and gives any maximum of the density on a bond between two like atoms of a non-metal or metalloid to those atoms.", "Electrons between the atoms, as in an electride, count as an atom's unless the density has a maximum there."], "structure": {"cell": {"a": 4.07, "b": 4.213, "c": 9.532}, "sites": [["La", "2a", 0, 0, 0], ["Cu", "2b", 0, 0.5, 0.2403], ["As", "2a", 0, 0, 0.3711], ["P", "2a", 0, 0, 0.6189]], "relaxed_in": "r²SCAN", "starting_structure": "a calculated one from the Alexandria database"}, "values": {"mean_charges_e": {"La": 1.63, "Cu": 0.03, "As": -0.76, "P": -0.9}, "mean_basin_volumes_Å3": {"La": 21.1, "Cu": 13.7, "As": 24.2, "P": 22.7}}, "ground_state": {"method": "r²SCAN", "program": "our DFT code", "energy_above_hull_meV_per_atom": 62, "magnetic_order": "none"}, "run_times": {"this_property": ["Our DFT code, r²SCAN single point with Bader charges (4 atoms, 2,560 k-points): 77 s on 4 vCPUs (Intel Xeon)."]}}